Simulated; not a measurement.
{"formula": "LuVO4", "space_group": "Cmcm", "property": "band gap", "method": {"name": "HSE06, without phonons or spin–orbit coupling, but for the values that name the coupling", "program": "dft"}, "notes": ["Coordinates of k are in the reciprocal axes of the conventional cell."], "values": {"band_gap_eV": 4.86, "gap_type": "direct", "valence_top_at": "Γ", "conduction_bottom_at": "Γ", "least_direct_gap_eV": 4.86, "band_gap_with_spin_orbit_eV": 4.82}, "measured": ["Measured on LuVO4 (I41/amd): band gap 3.76 eV (optical absorption).", "Measured on LuVO4 (I41/amd): band gap 3.8 eV (single crystal).", "Measured on LuVO4 (I41/amd): band gap 3.79 eV (normal-incidence reflectance maximum)."], "structure": {"cell": {"a": 5.764, "b": 8.593, "c": 6.925}, "sites": [["Lu", "4a", 0, 0, 0], ["V", "4c", 0, 0.3626, 0.25], ["O", "8f", 0, 0.2515, 0.053], ["O", "8g", 0.2439, 0.9746, 0.25]], "relaxed_in": "r²SCAN", "starting_structure": "a calculated one from the Open Quantum Materials Database"}, "ground_state": {"method": "r²SCAN", "program": "dft", "energy_above_hull_meV_per_atom": 77, "band_gap_eV": 3.62, "magnetic_order": "none"}, "notes_on_the_results": {"notes": ["The valence bands are as high at a point near k = (0, 0, 0.27), to within 0.01 eV.", "The gap with spin–orbit coupling is HSE06's, less the 0.04 eV that the coupling takes from the gap in r²SCAN on this structure.", "The remaining notes are on the crystal's structure and ground state.", "The crystal lies 77 meV per atom above another structure of this formula, a measured one (COD 9013518) in space group I4_1/amd."], "on_the_method": {"known_error": "In our tests on 35 oxides of early transition metals to which it gave over 4 eV, HSE06's gap was always wider than the measured one, mostly an edge of absorption, by 1.0 eV on average."}}, "run_times": {"this_property": ["HSE06 single point with band energies (12 atoms, 32 k-points, bands at 1 k-point): 16 s on 16 vCPUs (AMD EPYC).", "r²SCAN+SOC single point with band energies (12 atoms, 48 k-points, with a search for the band edges over many further k-points): 12 s on 16 vCPUs (AMD EPYC).", "Together these used 7.5 vCPU-minutes.", "Of these, the runs added for a study of the band edges with spin–orbit coupling (methods run: r²SCAN+SOC) used 3.2 vCPU-minutes.", "A calculation may also rest on runs that weren't added for it."]}}